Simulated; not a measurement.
{"formula": "RbPO2F2", "space_group": "Pnma", "property": "spin–orbit splittings at the band edges", "method": {"name": "r²SCAN with spin–orbit coupling", "program": "dft", "known_error": "In our tests on 11 semiconductors with no atom heavier than tellurium, r²SCAN's split-off energies were typically 5% under the measured ones (in Carrier and Wei, arXiv:cond-mat/0403409), while its gaps are usually too narrow, and its spin splittings have had only one test against measurement (Sakano et al., arXiv:1205.3005)."}, "notes": ["The bands, and so the gap, were made self-consistent with spin–orbit coupling, with no atom moved.", "The crystal has an inversion, which with time reversal keeps every level twofold, so no band's spins are split.", "Coordinates of k are in the reciprocal axes of the conventional cell.", "The remaining notes are on the crystal's structure and ground state.", "The gap in r²SCAN is typically 20 to 30% too narrow, by our tests."], "structure": {"cell": {"a": 7.932, "b": 6.562, "c": 7.727}, "sites": [["Rb", "4c", 0.1347, 0.25, 0.1415], ["P", "4c", 0.117, 0.25, 0.6836], ["O", "8d", 0.1165, 0.0529, 0.7757], ["F", "4c", 0.2677, 0.25, 0.5506], ["F", "4c", 0.4712, 0.25, 0.955]], "relaxed_in": "r²SCAN", "starting_structure": "a measured one from the Crystallography Open Database"}, "values": {"r²SCAN_gap_without_the_coupling_eV": 6.17, "r²SCAN_gap_with_the_coupling_eV": 6.17, "valence_top_at": "zone-boundary point k = (0.5, 0, 0.5)", "conduction_bottom_at": "Γ", "valence_spin_splitting_meV": 0, "valence_spin_splitting_coefficient_α_eV_Å": 0, "conduction_spin_splitting_meV": 0, "conduction_spin_splitting_coefficient_α_eV_Å": 0}, "ground_state": {"method": "r²SCAN", "program": "dft", "energy_above_hull_meV_per_atom": 0, "magnetic_order": "none"}, "notes_on_the_results": {"notes": ["Without the coupling, neither edge is a threefold level that lies clear of the other bands, so no split-off energy is given."]}, "run_times": {"this_property": ["r²SCAN+SOC single point with band energies (24 atoms, 24 k-points, with a search for the band edges over many further k-points): 19 s on 16 vCPUs (AMD EPYC)."]}}